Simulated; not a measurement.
{"formula": "C26H28O4", "space_group": "P-1", "property": "electric field gradients and quadrupole couplings", "method": {"name": "r²SCAN+rVV10", "program": "dft", "known_error": "In our tests on 74 crystals, 83 quadrupole couplings of various elements lay typically 10% from the measured ones, and within 25% four times in five, though small ones can be far off."}, "notes": ["The gradients are for atoms at rest. Vzz is the tensor's principal value of largest size. A coupling is the size of eQVzz/h, for the isotope's tabulated quadrupole moment Q (Stone, IAEA, INDC(NDS)-0833, 2021). A site's number counts its element's sites in the structure's order.", "Our tests had no ²H. Where water or a CH₃, NH₃ or NH₄ group turns, a measured coupling is an average, and can be far smaller.", "The remaining notes are on the crystal's structure and ground state.", "In a crystal of molecules, the gap in r²SCAN+rVV10 was typically 35 to 45% narrower than by G₀W₀ in our tests."], "caution": "Some of these results are doubtful; see the notes after them.", "values": {"sites": {"C1": {"Vzz_1e21_V_per_m2": 2.65, "asymmetry": 0.21}, "C2": {"Vzz_1e21_V_per_m2": 2.77, "asymmetry": 0.59}, "C3": {"Vzz_1e21_V_per_m2": 2.98, "asymmetry": 0.14}, "C4": {"Vzz_1e21_V_per_m2": 2.52, "asymmetry": 0.6}, "C5": {"Vzz_1e21_V_per_m2": 2.94, "asymmetry": 0.42}, "C6": {"Vzz_1e21_V_per_m2": 2.96, "asymmetry": 0.4}, "C7": {"Vzz_1e21_V_per_m2": 2.86, "asymmetry": 0.22}, "C8": {"Vzz_1e21_V_per_m2": 2.86, "asymmetry": 0.19}, "C9": {"Vzz_1e21_V_per_m2": -3.13, "asymmetry": 0.54}, "C10": {"Vzz_1e21_V_per_m2": 4.15, "asymmetry": 0.11}, "C11": {"Vzz_1e21_V_per_m2": 4.1, "asymmetry": 0.06}, "C12": {"Vzz_1e21_V_per_m2": 2.78, "asymmetry": 0.23}, "C13": {"Vzz_1e21_V_per_m2": 3.01, "asymmetry": 0.13}, "H1": {"Vzz_1e21_V_per_m2": 2.9, "asymmetry": 0.06, "isotope": "2H", "quadrupole_coupling_size_MHz": 0.201, "highest_NQR_line_MHz": 0.154}, "H2": {"Vzz_1e21_V_per_m2": 2.68, "asymmetry": 0.08, "isotope": "2H", "quadrupole_coupling_size_MHz": 0.185, "highest_NQR_line_MHz": 0.143}, "H3": {"Vzz_1e21_V_per_m2": 2.8, "asymmetry": 0.08, "isotope": "2H", "quadrupole_coupling_size_MHz": 0.193, "highest_NQR_line_MHz": 0.149}, "H4": {"Vzz_1e21_V_per_m2": 2.91, "asymmetry": 0.07, "isotope": "2H", "quadrupole_coupling_size_MHz": 0.201, "highest_NQR_line_MHz": 0.154}, "H5": {"Vzz_1e21_V_per_m2": 2.68, "asymmetry": 0.08, "isotope": "2H", "quadrupole_coupling_size_MHz": 0.185, "highest_NQR_line_MHz": 0.142}, "H6": {"Vzz_1e21_V_per_m2": 2.89, "asymmetry": 0.06, "isotope": "2H", "quadrupole_coupling_size_MHz": 0.2, "highest_NQR_line_MHz": 0.153}, "H7": {"Vzz_1e21_V_per_m2": 2.69, "asymmetry": 0.08, "isotope": "2H", "quadrupole_coupling_size_MHz": 0.186, "highest_NQR_line_MHz": 0.143}, "H8": {"Vzz_1e21_V_per_m2": 2.68, "asymmetry": 0.08, "isotope": "2H", "quadrupole_coupling_size_MHz": 0.185, "highest_NQR_line_MHz": 0.143}, "H9": {"Vzz_1e21_V_per_m2": 2.66, "asymmetry": 0.08, "isotope": "2H", "quadrupole_coupling_size_MHz": 0.184, "highest_NQR_line_MHz": 0.141}, "H10": {"Vzz_1e21_V_per_m2": 2.82, "asymmetry": 0.07, "isotope": "2H", "quadrupole_coupling_size_MHz": 0.195, "highest_NQR_line_MHz": 0.15}, "H11": {"Vzz_1e21_V_per_m2": 2.7, "asymmetry": 0.1, "isotope": "2H", "quadrupole_coupling_size_MHz": 0.187, "highest_NQR_line_MHz": 0.144}, "H12": {"Vzz_1e21_V_per_m2": 2.81, "asymmetry": 0.08, "isotope": "2H", "quadrupole_coupling_size_MHz": 0.194, "highest_NQR_line_MHz": 0.149}, "H13": {"Vzz_1e21_V_per_m2": 2.89, "asymmetry": 0.07, "isotope": "2H", "quadrupole_coupling_size_MHz": 0.2, "highest_NQR_line_MHz": 0.153}, "H14": {"Vzz_1e21_V_per_m2": 2.88, "asymmetry": 0.07, "isotope": "2H", "quadrupole_coupling_size_MHz": 0.199, "highest_NQR_line_MHz": 0.153}, "O1": {"Vzz_1e21_V_per_m2": -19.4, "asymmetry": 0.88, "Vzz_axis": "at 90° to its shortest bond (to C)", "isotope": "17O", "quadrupole_coupling_size_MHz": 12.0, "highest_NQR_line_MHz": 3.23}, "O2": {"Vzz_1e21_V_per_m2": -19.2, "asymmetry": 0.89, "Vzz_axis": "at 90° to its shortest bond (to C)", "isotope": "17O", "quadrupole_coupling_size_MHz": 11.9, "highest_NQR_line_MHz": 3.21}}}, "structure": {"cell": {"a": 6.306, "b": 7.424, "c": 11.3, "alpha": 97.14, "beta": 97.16, "gamma": 99.9}, "sites": [["C", "2i", -0.0047, 0.1245, 0.3807], ["C", "2i", 0.0081, 0.6526, 0.096], ["C", "2i", 0.003, 0.2574, 0.4793], ["C", "2i", 0.011, 0.8029, 0.1913], ["C", "2i", 0.1841, 0.4524, 0.9568], ["C", "2i", 0.188, 0.9183, 0.2553], ["C", "2i", 0.1851, 0.0636, 0.3536], ["C", "2i", 0.1993, 0.3328, 0.5542], ["C", "2i", 0.2182, 0.6116, 0.0565], ["C", "2i", 0.2452, 0.8444, 0.9266], ["C", "2i", 0.2936, 0.4217, 0.2083], ["C", "2i", 0.3816, 0.1442, 0.4282], ["C", "2i", 0.3889, 0.2754, 0.5282], ["H", "2i", 0.1448, 0.6973, 0.5005], ["H", "2i", 0.099, 0.894, 0.949], ["H", "2i", 0.1499, 0.1827, 0.7882], ["H", "2i", 0.1592, 0.9344, 0.6756], ["H", "2i", 0.1537, 0.4362, 0.2548], ["H", "2i", 0.2028, 0.4348, 0.6324], ["H", "2i", 0.2008, 0.7427, 0.8444], ["H", "2i", 0.2518, 0.296, 0.1416], ["H", "2i", 0.3341, 0.4231, 0.9275], ["H", "2i", 0.3479, 0.8992, 0.2365], ["H", "2i", 0.3642, 0.9612, 0.9117], ["H", "2i", 0.4297, 0.4089, 0.274], ["H", "2i", 0.4577, 0.6681, 0.4137], ["H", "2i", 0.4708, 0.9019, 0.5916], ["O", "2i", 0.3467, 0.7694, 0.0234], ["O", "2i", 0.3646, 0.5807, 0.1555]], "relaxed_in": "r²SCAN+rVV10", "starting_structure": "a measured one from the Crystallography Open Database"}, "ground_state": {"method": "r²SCAN+rVV10", "program": "dft", "energy_above_hull_meV_per_atom": 219, "magnetic_order": "none"}, "notes_on_the_results": {"notes": ["By Löwdin's projections, O1's p orbital along the axis of Vzz holds 1.89 electrons, and the two across it 1.42 each on average; O2's p orbital along the axis of Vzz holds 1.88 electrons, and the two across it 1.42 each on average. These counts move charge from anions to cations, so they compare only between sites with like neighbours, and to about 0.03 electron. In our tests such counts followed large changes of a gradient, but not always those of about 10%.", "Where the asymmetry is near 1, Vzz's sign and axis say little.", "The remaining notes are on the crystal's structure and ground state.", "Its volume ends 7% smaller than in the measured structure from which it began. The calculation leaves out thermal and zero-point expansion."]}, "run_times": {"this_property": ["r²SCAN+rVV10 single point with electric field gradients (58 atoms, 90 k-points): 22 s on 16 vCPUs (Intel Xeon).", "r²SCAN+rVV10 single point (58 atoms, 90 k-points): 30 s on 16 vCPUs (Intel Xeon).", "Together these used 14 vCPU-minutes."]}}